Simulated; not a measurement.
{"formula": "HoNiC2", "space_group": "Amm2", "property": "phonon spectrum", "method": {"name": "harmonic phonons by finite displacements in r²SCAN", "program": "Our DFT code for the forces and phonopy 4.13 for the interpolation, with our own scripts for the force constants and sums", "known_error": "In our tests on crystals that r²SCAN makes metals without moments, the entropy at 298 K was typically 2% from the measured one and at worst 13% too low (13 crystals), the highest optical frequency at Γ, without any longitudinal shift, typically 4% and at worst 14% (14), and the zone's boundary wasn't tested."}, "notes": ["The force constants are from frozen waves at 8 distinct wavevectors, on a superlattice that is at least 8 Å across. The softest waves were calculated again with more k-points.", "The electrons are smeared by 0.15 eV, which weakens any anomaly that comes from the Fermi surface.", "The sums over the modes are given whether or not the crystal survives to each temperature, and leave out anharmonicity, thermal expansion and the electrons' part.", "The sums also lack the part of the 4f electrons that are held in the core.", "The k-points can move a metal's low modes far: in our tests a denser mesh raised one by half in one metal, and made a large imaginary one real in another.", "An instability that the Fermi surface causes between the calculated wavevectors could be missed, as could a weak one to a uniform strain.", "The Debye temperature is that of a Debye spectrum with the same mean frequency, and can lie far from the usual one, which rests on the sound waves.", "The dispersion's lines are in the reciprocal axes of the conventional cell, and run from Γ up to the wave that doubles the primitive cell. A point with * is interpolated, which is least sure for the lowest branches, and can make a real mode imaginary. On a superlattice under 10 Å across, a low mode with * can be off by half or more, as one was in our test of HfVGe.", "Wavevectors q are in the reciprocal axes of the conventional cell.", "Our tests of these vibrations against measurement had no crystal with a partly filled 4f shell in the core.", "The remaining notes are on the crystal's structure and ground state.", "Ho is calculated as trivalent, with its 4f electrons held in the core, so their moment and levels are left out. Its PAW file is pslibrary's, regenerated with an added f projector that was set by agreement with VASP."], "caution": "Some of these results are doubtful; see the notes after them.", "structure": {"cell": {"a": 3.558, "b": 4.472, "c": 5.96}, "sites": [["Ho", "2a", 0, 0, 0], ["Ni", "2b", 0.5, 0, 0.3906], ["C", "4e", 0.5, 0.153, 0.7001]], "relaxed_in": "r²SCAN", "starting_structure": "a measured one from the Crystallography Open Database"}, "values": {"has_imaginary_modes": null, "highest_frequency_cm-1": 1362, "optical_frequencies_at_gamma_cm-1": [176, 176, 182, 317, 401, 540, 541, 643, 1362], "frequencies_at_zone_boundary_cm-1": {"q = (1/2, 1/2, 1/2)": [9, 109, 134, 157, 183, 292, 298, 345, 510, 551, 612, 1290], "q = (0, 1/2, 1/2)": [104, 105, 134, 176, 184, 299, 302, 406, 523, 559, 636, 1332], "q = (1/2, 0, 0)": [109, 110, 138, 152, 155, 166, 323, 404, 538, 541, 641, 1319], "q = (0, 0, 1)": [112, 112, 126, 189, 233, 293, 305, 446, 485, 584, 597, 1351], "q = (1/2, 0, 1)": [113, 124, 140, 176, 221, 280, 300, 364, 477, 580, 587, 1336]}, "dispersion_cm-1": {"(ζ, 0, 0)": {"ζ = 0": [0, 0, 0, 176, 176, 182, 317, 401, 540, 541, 643, 1362], "ζ = 1/8*": [42, 42, 62, 177, 178, 185, 314, 401, 541, 545, 646, 1358], "ζ = 1/4*": [75, 75, 111, 173, 176, 185, 313, 401, 542, 548, 648, 1346], "ζ = 3/8*": [98, 98, 139, 158, 165, 172, 318, 403, 540, 545, 644, 1328], "ζ = 1/2": [109, 110, 138, 152, 155, 166, 323, 404, 538, 541, 641, 1319]}, "(0, ζ, 0)": {"ζ = 0": [0, 0, 0, 176, 176, 182, 317, 401, 540, 541, 643, 1362], "ζ = 1/4*": [59, 67, 99, 174, 194, 215, 311, 409, 520, 562, 643, 1351], "ζ = 1/2*": [100, 107, 124, 175, 234, 281, 299, 427, 492, 582, 635, 1337], "ζ = 3/4*": [112, 119, 121, 184, 262, 293, 293, 441, 478, 587, 612, 1343], "ζ = 1": [112, 112, 126, 189, 233, 293, 305, 446, 485, 584, 597, 1351]}, "(0, 0, ζ)": {"ζ = 0": [0, 0, 0, 176, 176, 182, 317, 401, 540, 541, 643, 1362], "ζ = 1/4*": [45, 49, 77, 174, 185, 194, 317, 396, 526, 547, 637, 1361], "ζ = 1/2*": [82, 86, 116, 175, 207, 238, 313, 400, 498, 562, 621, 1357], "ζ = 3/4*": [105, 106, 125, 183, 226, 286, 301, 428, 485, 578, 604, 1353], "ζ = 1": [112, 112, 126, 189, 233, 293, 305, 446, 485, 584, 597, 1351]}}, "density_of_states": {"bin_width_cm-1": 100, "percent_of_modes": [7, 30, 14, 12, 6, 14, 8, 0, 0, 0, 0, 0, 0, 8]}, "mean_frequency_cm-1": 390, "mean_frequency_by_element_cm-1": {"Ho": 118, "Ni": 237, "C": 603}, "debye_temperature_of_the_mean_frequency_K": 749, "widest_gap_cm-1": 642, "branch_groups": [{"branches": 7, "range_cm-1": [0, 323], "kinetic_energy_percent": {"Ho": 43, "Ni": 39, "C": 18}}, {"branches": 1, "range_cm-1": [344, 446], "kinetic_energy_percent": {"C": 99}}, {"branches": 3, "range_cm-1": [472, 648], "kinetic_energy_percent": {"C": 92}}, {"branches": 1, "range_cm-1": [1290, 1362], "kinetic_energy_percent": {"C": 100}}], "zero_point_energy_meV_per_atom": 72.6, "vibrational_free_energy_meV_per_atom": {"50 K": 72, "100 K": 70, "200 K": 60, "298 K": 42, "600 K": -49, "1000 K": -224}, "vibrational_entropy_J_per_K_mol_atoms": {"50 K": 1.5, "100 K": 5.9, "200 K": 14.3, "298 K": 21.2, "600 K": 35.7, "1000 K": 47.6}, "isochoric_heat_capacity_J_per_K_mol_atoms": {"50 K": 3.7, "100 K": 9.0, "200 K": 15.5, "298 K": 18.7, "600 K": 22.5, "1000 K": 23.9}, "isochoric_specific_heat_at_298_K_J_per_g_K": 0.302, "mean_on_site_force_constant_N_per_m": {"Ho": 150, "Ni": 239, "C": 343}, "rms_displacement_along_one_axis_at_298_K_Å": null, "rms_displacement_along_one_axis_at_0_K_Å": null, "rms_displacement_by_axis_at_298_K_Å": null}, "ground_state": {"method": "r²SCAN", "program": "our DFT code", "energy_above_hull_meV_per_atom": 0, "magnetic_order_without_4f_moments": "none"}, "notes_on_the_results": {"notes": ["The zone's boundary is listed only where a wave doubles the cell. The softest mode there has 54% of its kinetic energy on Ni and 43% on Ho. Ni moves furthest.", "A mode at Γ or on the zone's boundary is too soft, beside the calculation's noise, to be sure of its frequency or that it's real, so the displacements are unsettled and may be far off, and the sums at 50 to 200 K are less sure than the rest."]}, "run_times": {"this_property": ["Our DFT code, r²SCAN single point (4 atoms, 3,072 k-points): 24 s on 4 vCPUs (Intel Xeon).", "Our DFT code, r²SCAN single point, 56 runs: from 24 s (4 atoms, 3,072 k-points) to 5.3 min (16 atoms, 768 k-points) on 16 vCPUs, summing to 70 min.", "phonopy, phonon spectrum and thermal properties from given force constants (4 atoms): 2 s on 4 vCPUs (AMD EPYC).", "phonopy, phonon density of states from given force constants (4 atoms): 2 s on 4 vCPUs (AMD EPYC).", "phonopy, phonon dispersion from given force constants (4 atoms): 1 s on 4 vCPUs (AMD EPYC).", "Together these used 19 vCPU-hours."]}}